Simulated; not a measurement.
{"series": "Single impacts of Cl on bare Si(100), with buckled dimers (p(2×2)), after adding 13.5 F per nm², along the normal, aimed at point 1 of an evenly scattered sequence", "what_changes": "the impact's energy", "about": "These values are gathered from the members' own records, and the series may have further members that aren't given here. A pair of members is compared in the methods that have both. The methods disagree on it if two put it in opposite orders, each by more than any stated margin, and it's otherwise too close to tell if one is within that margin. Signs are counted likewise. A percentage is null where the mean size is within the margin. Agreement between methods doesn't show that they're right.", "quantities": [{"quantity": "the share of its energy that the projectile takes away, in %", "methods_and_checks": ["Each value is from one trajectory of a neutral atom into a slab at rest, by Born–Oppenheimer dynamics in VASP in the functional that is named. It hasn't been checked against measurements. The periodic cells are small, which can change what leaves and the damage. Such cells were tested against much larger ones with Ar, on a learned potential. Where either cell lost an atom off its top, both lost as many in about 70%. The counts of broken bonds differed by 28% of their mean. Bonds are judged by distance."], "members": [{"member": "5 eV", "note": "In r²SCAN: The Cl is reflected, and keeps 0.11 eV (2.2% of its energy). Nothing else leaves within 329 fs. No bond is left broken or new. Its own record lists a doubt.", "r²SCAN": 2.2}, {"member": "25 eV", "note": "In r²SCAN: The Cl stays, and once relaxed lies 0.5 Å above the host's top, bonded to 1 Si (2.06 Å). Nothing leaves within 491 fs. Once relaxed, atoms of the slab that have moved by over 1 Å: 5 F (the deepest began 0.8 Å beneath the host's top). The furthest move is 4.23 Å. Bonds between its remaining atoms that are broken: 2 Si–F and 1 Si–Si. New ones: 2 Si–F and 1 Si–Si (1.63 to 2.43 Å).", "r²SCAN": 0.0}]}, {"quantity": "the projectile's greatest depth beneath the host's highest atom, in Å", "methods_and_checks": ["Each value is from one trajectory of a neutral atom into a slab at rest, by Born–Oppenheimer dynamics in VASP in the functional that is named. It hasn't been checked against measurements."], "members": [{"member": "5 eV", "note": "Its own record lists a doubt.", "r²SCAN": -1.83}, {"member": "25 eV", "r²SCAN": -0.25}]}, {"quantity": "the greatest kinetic energy of any of the slab's atoms, in eV", "methods_and_checks": ["Each value is from one trajectory of a neutral atom into a slab at rest, by Born–Oppenheimer dynamics in VASP in the functional that is named. It hasn't been checked against measurements."], "members": [{"member": "5 eV", "note": "Its own record lists a doubt.", "r²SCAN": 1.36}, {"member": "25 eV", "r²SCAN": 7.59}]}, {"quantity": "the potential energy at the step with the greatest force on the projectile, in eV", "methods_and_checks": ["Single points in VASP on structures from one r²SCAN trajectory for each member, counted from the slab at rest and the projectile far away. All the methods share those structures, and what an impact leaves is partly chance, so their agreement doesn't make a jump between members a trend. No such energy has been checked against a measurement."], "members": [{"member": "5 eV", "note": "Its own record lists a doubt.", "r²SCAN": 2.15, "r²SCAN+rVV10": 2.04, "PBEsol": 1.87, "RPBE": 2.41}, {"member": "25 eV", "r²SCAN": 9.31, "r²SCAN+rVV10": 9.17, "PBEsol": 8.6, "RPBE": 9.66}], "agreement": {"margin": 0.2, "all methods": {"on_each_member's_sign": {"agree": 2, "disagree": 0}, "on_each_pair's_order": {"agree": 1, "disagree": 0}}, "r²SCAN+rVV10 against r²SCAN": {"on_each_member's_sign": {"agree": 2, "disagree": 0}, "on_each_pair's_order": {"agree": 1, "disagree": 0}, "mean_difference": -0.125, "mean_absolute_difference_as_percent_of_the_mean_size": 2.2, "mean_absolute_difference_in_changes_between_members_as_percent_of_their_mean_size": 0.4}, "PBEsol against r²SCAN": {"on_each_member's_sign": {"agree": 2, "disagree": 0}, "on_each_pair's_order": {"agree": 1, "disagree": 0}, "mean_difference": -0.495, "mean_absolute_difference_as_percent_of_the_mean_size": 8.6, "mean_absolute_difference_in_changes_between_members_as_percent_of_their_mean_size": 6.0}, "RPBE against r²SCAN": {"on_each_member's_sign": {"agree": 2, "disagree": 0}, "on_each_pair's_order": {"agree": 1, "disagree": 0}, "mean_difference": 0.305, "mean_absolute_difference_as_percent_of_the_mean_size": 5.3, "mean_absolute_difference_in_changes_between_members_as_percent_of_their_mean_size": 1.3}}}]}